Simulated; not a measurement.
{"formula": "ZrNiGe", "space_group": "Pnma", "property": "Seebeck coefficient against doping and temperature", "of": {"carriers": "holes"}, "method": {"name": "Boltzmann equation at a constant relaxation time, on HSE06's bands with spin–orbit coupling, as our own script fitted them to its levels and r²SCAN's", "program": "The DFT code and BoltzTraP2 26.3.1", "known_error": "In our tests on five undoped semimetals at 300 K, it had the wrong sign in two, and missed the measured coefficients by 8 to 79 μV/K, while it gave another, Fe₂VAl, a false gap of about 1 eV. In later tests with the DFT code on ScAs and WSi₂, whose bands overlap by over 1 eV, it had the right signs, and missed their small coefficients by up to 7 μV/K. Our only test on a doped crystal whose bands overlap by over 0.1 eV in r²SCAN was Cu₃SbSe₄, which is really a semiconductor, and there it missed measured coefficients by up to 370 μV/K."}, "notes": ["BoltzTraP2 interpolated the bands from 724 k-points that symmetry leaves distinct, and misses further points near the edges by about 4 meV.", "Each mass is that of one parabolic band with as many holes and the same conductivity or Seebeck coefficient. Those are of the holes alone, and count the undoped crystal's own among them.", "The values without an axis are for grains of all orientations side by side.", "While one sign of carrier conducts, the coefficient depends on how the relaxation time changes with energy, and not on its length. The second set of values has scattering in proportion to the density of states, which in doped crystals missed measurements by more, nearly always falling short, and sometimes had the wrong sign. Among undoped semimetals it had the measured sign in CoSi, NbP, NbAs, TaAs and ScAs, but on r²SCAN's bands not in Fe₂VAl.", "Doping only moves the Fermi level in the static crystal's bands, which is crude at 10²¹ per cm³. Phonon drag and polarons are left out, and whether the crystal can be so doped or so heated isn't calculated."], "caution": "Some of these results are doubtful; see the notes after them.", "structure": {"cell": {"a": 6.56, "b": 3.879, "c": 7.328}, "sites": [["Zr", "4c", 0.0165, 0.25, 0.1914], ["Ni", "4c", 0.1395, 0.25, 0.5625], ["Ge", "4c", 0.2676, 0.25, 0.8873]], "relaxed_in": "r²SCAN", "starting_structure": "a calculated one from the Materials Project"}, "values": {"net_doping_per_cm3": [1e+18, 1e+19, 1e+20, 1e+21], "seebeck_coefficient_microvolt_per_K": {"300 K": [-17, -18, -19, 36], "600 K": [-29, -29, -21, 45], "900 K": [-37, -37, -29, 34]}, "seebeck_coefficient_with_scattering_by_density_of_states_microvolt_per_K": {"300 K": [-10, -11, -21, -17], "600 K": [-9, -10, -17, -37], "900 K": [-10, -11, -15, -39]}, "seebeck_coefficient_by_axis_microvolt_per_K": {"a": {"300 K": [20, 20, 23, 13], "600 K": [21, 21, 26, 28], "900 K": [-3, -2, 5, 34]}, "b": {"300 K": [-19, -19, -18, 38], "600 K": [-20, -19, -10, 53], "900 K": [-12, -11, -4, 47]}, "c": {"300 K": [-36, -37, -49, 67], "600 K": [-75, -75, -73, 46], "900 K": [-97, -96, -91, 1]}}, "conductivity_over_relaxation_time_1e18_per_ohm_m_s": {"300 K": [31, 31, 29, 38], "600 K": [32, 32, 31, 37], "900 K": [37, 37, 36, 39]}, "conductivity_over_relaxation_time_by_axis_1e18_per_ohm_m_s": {"a": {"300 K": [17, 18, 19, 29], "600 K": [19, 19, 20, 28], "900 K": [23, 23, 23, 27]}, "b": {"300 K": [43, 43, 40, 65], "600 K": [46, 46, 45, 61], "900 K": [53, 53, 53, 62]}, "c": {"300 K": [32, 32, 27, 19], "600 K": [31, 31, 28, 22], "900 K": [36, 36, 34, 27]}}, "undoped_seebeck_coefficient_microvolt_per_K": {"300 K": -17, "600 K": -30, "900 K": -38}, "undoped_seebeck_coefficient_with_scattering_by_density_of_states_microvolt_per_K": {"300 K": -10, "600 K": -9, "900 K": -10}, "undoped_seebeck_coefficient_by_axis_microvolt_per_K": {"a": {"300 K": 20, "600 K": 21, "900 K": -3}, "b": {"300 K": -19, "600 K": -20, "900 K": -12}, "c": {"300 K": -36, "600 K": -75, "900 K": -97}}, "undoped_conductivity_over_relaxation_time_1e18_per_ohm_m_s": {"300 K": 31, "600 K": 32, "900 K": 37}, "undoped_conductivity_over_relaxation_time_by_axis_1e18_per_ohm_m_s": {"a": {"300 K": 17, "600 K": 19, "900 K": 23}, "b": {"300 K": 43, "600 K": 46, "900 K": 53}, "c": {"300 K": 32, "600 K": 31, "900 K": 36}}, "undoped_carriers_of_each_sign_per_cm3": {"300 K": 1.5e+20, "600 K": 2.2e+20, "900 K": 3.8e+20}, "fermi_level_below_the_valence_band_top_eV": {"300 K": [0.22, 0.22, 0.25, 0.41], "600 K": [0.23, 0.23, 0.25, 0.4], "900 K": [0.24, 0.24, 0.25, 0.37]}, "conductivity_mass_in_electron_masses": {"300 K": [0.37, 0.38, 0.42, 0.75], "600 K": [0.47, 0.48, 0.51, 0.82], "900 K": [0.66, 0.66, 0.69, 0.95]}, "seebeck_mass_in_electron_masses": {"300 K": [0.46, 0.46, 0.53, 1.3], "600 K": [0.64, 0.65, 0.7, 1.2], "900 K": [0.86, 0.86, 0.89, 1.1]}, "highest_power_factor_over_relaxation_time_1e10_W_per_m_K2_s": {"300 K": 5.0, "600 K": 7.6, "900 K": 4.4}, "doping_at_that_power_factor_per_cm3": {"300 K": 1e+21, "600 K": 1e+21, "900 K": 1e+21}, "seebeck_coefficient_at_that_power_factor_microvolt_per_K": {"300 K": 37, "600 K": 45, "900 K": 34}, "overlap_of_these_bands_eV": 0.35}, "ground_state": {"method": "r²SCAN", "program": "dft", "energy_above_hull_meV_per_atom": 33, "magnetic_order": "none"}, "notes_on_the_results": {"notes": ["The bands are r²SCAN's, corrected by a fit to HSE06's own levels at 54 k-points. Near the edges the fit misses a point that is left out of it by about 15 meV, on average.", "The bands have an overlap of 0.35 eV, against an overlap of 0.33 eV in r²SCAN with spin–orbit coupling. A narrow gap or an overlap can change much with the method, and these results with it.", "Within 0.3 eV of their top, the valence bands have maxima at a point near k = (0.42, 0, 0.02) (2 valleys). Here k is in the reciprocal axes of the conventional cell. Valleys with a barrier of under 15 meV between them count as one.", "If the real crystal has a gap, even HSE06 may leave it too narrow or closed, since the structure was relaxed without one, which can move the bonds that set it.", "The undoped crystal's own electrons and holes change the coefficient by 10 μV/K or more up to 10²⁰ per cm³ at 300 K, up to 10²¹ at 600 K and up to 10²¹ at 900 K, and the second set's often at heavier doping and lower temperature too. Those values, of which some even have their sign reversed, hang on the overlap, and on giving electrons and holes the same relaxation time.", "The undoped values hang on the overlap, and the coefficient above all on the assumption that electrons and holes have the same relaxation time.", "The highest power factor is sought among the dopings of 10¹⁷ to 10²¹ per cm³ that give the coefficient the carriers' own sign, and leave the Fermi level within 0.5 eV of the overlap. At 600 and 900 K it is still rising at one of those limits. At 300, 600 and 900 K its coefficient is under 100 μV/K in size, so the carriers' own conduction of heat would leave a poor thermoelectric.", "The remaining notes are on the crystal's structure and ground state.", "The crystal lies 33 meV per atom above another structure of this formula, one built by analogy with a form of ZrNiSn, in space group F-43m."]}, "run_times": {"this_property": ["r²SCAN+SOC single point with band energies, 15 runs (12 atoms, 300 k-points): from 25 s (bands at 7 k-points) to 60 s (bands at 83 k-points) on 16 vCPUs (AMD EPYC), summing to 11 min.", "Gaussian-process model of a hybrid's correction to the bands, 4 runs: 4 to 5 s each on 4 vCPUs (Intel Xeon), summing to 18 s.", "HSE06+SOC single point with band energies, 7 runs (12 atoms, 45 k-points, bands at 6 k-points, light settings): 4.2 to 6.4 min each on 32 vCPUs (AMD EPYC), summing to 40 min.", "BoltzTraP2, band interpolation and Boltzmann transport (12 atoms, 12 bands, 724 irreducible k-points): 33 s on 4 vCPUs (Intel Xeon).", "BoltzTraP2, band interpolation and search for valleys (12 atoms, 12 bands, 724 irreducible k-points): 19 s on 4 vCPUs (Intel Xeon).", "Together these used 24 vCPU-hours."]}}